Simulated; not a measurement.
{"formula": "ZrSn(BO3)2", "space_group": "R-3", "property": "effective masses", "method": {"name": "r²SCAN without spin–orbit coupling or phonons, as the bare bands' conductivity masses, averaged over each edge's carriers at 300 K", "program": "The DFT code and BoltzTraP2 26.3.1", "known_error": "In our tests against HSE06 with spin–orbit coupling, r²SCAN's mean masses were 8% off for the electrons of 12 semiconductors and 13% off for the holes of nine, which were mostly too light."}, "notes": ["A carrier's mass is the harmonic mean over directions.", "The distance to the next band is the least at one k-point, among the states within 0.1 eV of the edge.", "Spin–orbit coupling on its heavy atoms can change the masses markedly.", "Coordinates of k are in the reciprocal axes of the conventional cell.", "The remaining notes are on the crystal's structure and ground state.", "The gap in r²SCAN is typically 20 to 30% too narrow, by our tests."], "values": {"electron_mass_mₑ": 1.5, "electron_masses_by_direction_mₑ": {"in the ab plane": 1.5, "along c": 1.4}, "electron_density_of_states_mass_mₑ": 3.8, "effective_density_of_conduction_states_at_300_K_per_cm3": 1.9e+20, "conduction_bottom_at": "zone-boundary point k = (0.5, 0, 0.5)", "distance_to_the_next_conduction_band_eV": 0.11, "hole_mass_mₑ": 1.7, "hole_masses_by_direction_mₑ": {"in the ab plane": 1.8, "along c": 1.5}, "hole_density_of_states_mass_mₑ": 5.4, "effective_density_of_valence_states_at_300_K_per_cm3": 3.1e+20, "valence_top_at": "near k = (0.29, 0.13, 0.67)", "distance_to_the_next_valence_band_eV": 1.27}, "structure": {"cell": {"a": 5.043, "c": 16.548}, "sites": [["Zr", "3a", 0, 0, 0], ["Sn", "3b", 0, 0, 0.5], ["B", "6c", 0, 0, 0.2592], ["O", "18f", 0.0382, 0.424, 0.4082]], "relaxed_in": "r²SCAN", "starting_structure": "a calculated one, made by putting other elements into a structure from the Materials Project or the Crystallography Open Database and relaxing it with the learned potential PET-OMat"}, "ground_state": {"method": "r²SCAN", "program": "dft", "energy_above_hull_meV_per_atom": 81, "magnetic_order": "none"}, "run_times": {"this_property": ["r²SCAN single point with band energies, 2 runs (10 atoms, 81 k-points): 6 s (bands at 1 k-point) and 8 s (bands at 78 k-points) on 4 vCPUs (AMD EPYC).", "r²SCAN single point with band energies, 4 runs (10 atoms, 81 k-points): from 8 s (bands at 275 k-points) to 9 s (bands at 320 k-points) on 16 vCPUs (AMD EPYC), summing to 35 s.", "BoltzTraP2, band interpolation and Boltzmann transport (10 atoms, 4 bands, 583 irreducible k-points): 9 s on 4 vCPUs (Intel Xeon).", "Together these used 11 vCPU-minutes."]}}